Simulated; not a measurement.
{"formula": "SrP2O6", "space_group": "P2_1/c", "property": "refractive index and optical absorption", "method": {"name": "r²SCAN by independent particles, moved to HSE06's gap, without excitons, local fields, phonons or spin–orbit coupling", "program": "dft", "known_error": "In our tests on 54 crystals with direct gaps over 1.2 eV, it missed the refractive index measured below the gap by 3% on average, while Abbe numbers were about a quarter too high, and absorption near the edge was often only half the measured."}, "notes": ["The onsets share the error of HSE06's gap. In our tests on 19 crystals other than halides to which it gave over 6 eV, HSE06 missed the measured gap, mostly an edge of absorption, by 0.65 eV on average, and was usually too narrow.", "The remaining notes are on the crystal's structure and ground state.", "The gap in r²SCAN is typically 20 to 30% too narrow, by our tests."], "values": {"refractive_index_at_long_wavelengths": 1.58, "electronic_permittivity": 2.49, "refractive_index_at_589_nm": 1.59, "birefringence_at_long_wavelengths": 0.005, "birefringence_at_589_nm": 0.005, "abbe_number": 83, "onset_of_direct_absorption_at_1_per_μm_eV": 8.1, "onset_above_band_gap_eV": 0.57, "onset_of_direct_absorption_at_10_per_μm_eV": 9.35, "direct_absorption_at_589_nm_per_μm": 0, "efficiency_of_an_ideal_solar_cell_0.5_μm_thick_by_direct_absorption_percent": 0.0}, "measured": ["Measured on Sr(PO3)2 (amorphous): refractive index 1.5614 (at 546 nm).", "Measured on Sr(PO3)2 (amorphous): refractive index 1.5591 (at 546.06 nm, melt-quenched glass)."], "structure": {"cell": {"a": 7.207, "b": 7.958, "c": 17.441, "beta": 90.61}, "sites": [["Sr", "4e", 0.017, 0.159, 0.3259], ["Sr", "4e", 0.482, 0.6155, 0.1035], ["P", "4e", 0.1381, 0.1965, 0.54], ["P", "4e", 0.2287, 0.0154, 0.1427], ["P", "4e", 0.2584, 0.711, 0.9101], ["P", "4e", 0.3715, 0.5139, 0.3065], ["O", "4e", 0.0685, 0.0573, 0.1921], ["O", "4e", 0.077, 0.7437, 0.9587], ["O", "4e", 0.1759, 0.0546, 0.5939], ["O", "4e", 0.1894, 0.1782, 0.4579], ["O", "4e", 0.229, 0.5928, 0.8444], ["O", "4e", 0.2367, 0.1348, 0.0693], ["O", "4e", 0.2406, 0.6611, 0.6141], ["O", "4e", 0.2938, 0.6017, 0.3819], ["O", "4e", 0.3025, 0.5933, 0.2346], ["O", "4e", 0.3407, 0.1698, 0.818], ["O", "4e", 0.4119, 0.6613, 0.9638], ["O", "4e", 0.4129, 0.0638, 0.189]], "relaxed_in": "r²SCAN", "starting_structure": "a measured one from the Crystallography Open Database"}, "ground_state": {"method": "r²SCAN", "program": "dft", "energy_above_hull_meV_per_atom": 0, "magnetic_order": "none"}, "notes_on_the_results": {"notes": ["Every transition is moved up by 1.17 eV, which makes the least direct gap 7.54 eV, as in HSE06. That is also its band gap, to within 0.02 eV.", "The transition across r²SCAN's least direct gap, at Γ, is forbidden or nearly so: its Kane energy 2|p|²/m is under 0.01 eV. The first transition at that point whose mean Kane energy is 1 eV or more lies 1.01 eV higher.", "Direct absorption that is under 1 per μm, but can still matter in a thick piece, begins at the least direct gap of 7.54 eV.", "Some polarisation reaches 1 per μm at 7.94 eV, and at 8.50 eV all of them do, a spread of 0.56 eV. The first polarisation lies at 22° from c and the last at 25° from a, 86° apart.", "Up to 15 eV, the mean ε₂, smoothed, has a peak of 3.6 at 11.3 eV."]}, "run_times": {"this_property": ["HSE06 single point with band energies (72 atoms, 9 k-points, bands at 8 k-points): 2.0 min on 32 vCPUs (AMD EPYC).", "r²SCAN single point with independent-particle optics, 2 runs (72 atoms, 18 k-points): 76 s (1 k-point for the optics, 186 empty bands) and 40 min (268 empty bands) on 16 vCPUs (AMD EPYC).", "Together these used 12 vCPU-hours."]}}